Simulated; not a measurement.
{"property": "XPS core-level shifts at a defect", "host": "cuprite Cu₂O", "formula": "Cu2O", "space_group": "Pn-3m", "defect": "a vacancy of O next to an interstitial H", "symbol": "v_O–H_i(-1)", "charge": -1, "series": ["Core-level shifts of the host's atoms around an interstitial guest next to a vacancy of O in cuprite Cu₂O"], "method": "Every value is calculated by DFT, and not measured, in the plane-wave PAW program VASP 6.6.1. The cell has 120 sites, on a lattice from r²SCAN in our DFT code, with one mean-value k-point, a cutoff of 410 eV, a finer grid for the density than usual and the PAW files Cu, H and O. The start is the lowest state of this charge in an earlier search of many sites, shapes and spins, in r²SCAN and HSE06. Its relaxation is in the meta-GGA r²SCAN, as a closed shell. That state's bonds, charges and core levels are used to choose at most three atoms, within 5.5 Å of the defect. On that structure, r²SCAN, the screened hybrid HSE06 and the GGA PBEsol give each one's binding energy as the difference of two total energies (ΔSCF), without and with a whole core hole. Its electron leaves the cell, the valence electrons relax, and the atoms and the other core electrons are held. The hole has no spin, and there is no spin–orbit coupling. Such an energy holds a constant of the PAW file, so only its shift is given, from a reference in the same supercell. Our own code aligns each cell with the perfect one by its far atoms' core levels, and takes out the potential of a charged defect's images, as Kumagai and Oba's point charges (Phys. Rev. B 89, 195205) in the crystal's calculated static permittivity. Bader charges are from critic2, with the smooth valence density summed in the whole density's basins, so they can differ from all-electron ones. The warm-ups start from neutral atoms' density, which in a charged cell draws a harmless warning from VASP's mixer (BRMIX).", "definitions": "A positive shift is to a higher binding energy. It's that between two peaks of one sample, with one Fermi level, in the limit of few defects. A defect that moves the Fermi level also moves all the peaks together, which isn't counted. A charged defect's own potential is counted, with no screening by free carriers or by a nearby defect of the other sign. The initial-state part is from the Kohn–Sham core level in the ground state, and the screening part is the rest, which is negative where the electrons screen the hole better than at the reference. The final state is the one that an SCF with a closed shell reached, and there are no satellites, widths or intensities. Few atoms lie beside a dilute defect, so a shift doesn't show that its peak could be seen. A small v is a vacancy.", "lab_check": "This method missed its lab check, whose mark was a mean miss of 25%. On 36 shifts of a host's atom with one or two known bonds changed, r²SCAN's mean miss was 0.63 eV, or 56% of the measured shifts' mean size (59% in HSE06 and 52% in PBEsol). Of the 34 that were measured at 0.3 eV or more, it gave 33 the right sign and 1 almost no shift, but it gave the smaller shift of Si–H in silicon the wrong sign. All are lines of O, C, Si, Ge or As, so no metal's line was checked, and none was measured at a lone defect in a bulk crystal. They are of the same bond at a surface, at an interface or in a film, where its strain, screening and charge differ. Our shift was too large in 13 of the 14 where our defect was charged (mostly O–H), and too small in 15 of the 22 where it was neutral. On 6 shifts between two forms of a guest, mostly in heavily doped or implanted samples, r²SCAN's mean miss was 2.55 eV (89%), with every sign right. Most of that miss is from two shifts in SiO₂ between forms of opposite charge, which it made about 2.5 times too large.", "known_error": "In our tests in r²SCAN, a cell about twice as large moved 35 shifts at 16 charged defects by a mean 0.02 eV (1.5% of their mean size) and at most 0.08, and 12 shifts at 6 neutral ones by a mean 0.04 eV (6%) and at most 0.15, at a deep defect in silicon. A cutoff of 600 eV with harder PAW files for the light elements moved 20 shifts by a mean 0.01 eV (0.7%). Like atoms' core levels in the perfect cells differ by up to 0.04 eV, and mostly by under 0.01, so a shift of under 0.1 eV means little. Searching 61 defects again, with three times the random moves, found a lower state at 7 of their 183 stable charges (4%).", "notes": ["H has no core level."], "lines": [{"line": "Cu 2p", "atom": "Cu3", "which": "the Cu whose bonds the defect changes most, or one of several such, which is on or near a site of its own, 1.4 Å from the nearest part of the defect", "neighbours_in_r²SCAN": "1 H at 1.71 Å, 1 O at 2.00 Å and 3 Cu at 2.38 to 2.49 Å", "Bader_charge_in_r²SCAN_e": 0.29, "against": "the line of Cu in the perfect crystal", "shift_eV": {"r²SCAN": -0.8, "HSE06": -0.91, "PBEsol": -0.72}, "agreement_between_methods": "The three methods agree on the sign. They span 0.19 eV, or 23% of their mean size.", "parts_in_r²SCAN_eV": {"initial_state": -0.78, "screening": -0.02}, "alignment_and_images_included_in_r²SCAN_eV": -0.48, "reference_sites_in_r²SCAN": [{"neighbours": "2 O at 1.84 Å", "Bader_charge_e": 0.55}]}, {"line": "O 1s", "atom": "O8", "which": "of the O at and around the defect, the one with the largest initial-state shift, which is on or near a site of its own, 2.5 Å from the nearest part of the defect", "neighbours_in_r²SCAN": "4 Cu at 1.82 to 1.89 Å", "Bader_charge_in_r²SCAN_e": -1.1, "against": "the line of O in the perfect crystal", "note": "With the hole the far atoms feel only part of the charge that they do of a hole in the perfect crystal (44% in r²SCAN, 59% in HSE06 and 38% in PBEsol). So some charge may have fallen towards that hole, or another final state may lie close by, and this shift is less sure.", "shift_eV": {"r²SCAN": -0.92, "HSE06": -1.02, "PBEsol": -0.88}, "agreement_between_methods": "The three methods agree on the sign. They span 0.14 eV, or 15% of their mean size.", "parts_in_r²SCAN_eV": {"initial_state": -0.79, "screening": -0.13}, "alignment_and_images_included_in_r²SCAN_eV": -0.45, "reference_sites_in_r²SCAN": [{"neighbours": "4 Cu at 1.84 Å", "Bader_charge_e": -1.1}]}], "structure_in_r²SCAN": {"shape": "One H lies between the sites, with 4 Cu at 1.71 to 1.92 Å. A 4-fold site of O is empty, 2.02 Å from the H. Of the host's other atoms, these have drawn together: Cu–Cu from 3.00 to 2.49 Å, Cu–Cu from 3.00 to 2.38 Å, Cu–Cu from 3.00 to 2.48 Å, Cu–Cu from 3.00 to 2.48 Å and Cu–Cu from 3.00 to 2.35 Å, and 1 more pairs.", "largest_force_eV_per_Å": 0.04, "triplet_above_the_closed_shell_at_this_structure_and_k_point_eV": 0.43, "nearest_and_most_shifted_atoms": {"columns": "atom, x, y and z (Å from the defect's middle), Bader charge (e), and initial-state shift (eV; Cu 2p and O 1s) from its own site in the perfect crystal, or for one of the defect's own atoms from its reference", "rows": ["H1 1.010 0.001 0.000 -0.37 –", "Cu2 -0.216 0.838 0.844 +0.29 -0.78", "Cu3 -0.213 -0.841 -0.841 +0.29 -0.78", "Cu4 -2.052 0.822 -0.837 +0.19 -0.71", "Cu5 -2.053 -0.828 0.836 +0.19 -0.71", "Cu6 2.288 -1.022 1.012 +0.57 -0.89", "Cu7 2.291 1.022 -1.011 +0.57 -0.89", "O8 3.522 -0.001 0.001 -1.10 -0.79", "O9 0.879 2.025 2.015 -1.10 -0.76", "O10 0.878 -2.026 -2.019 -1.10 -0.76", "O11 1.210 2.103 -2.106 -1.10 -0.55", "O12 1.209 -2.106 2.106 -1.10 -0.55", "Cu13 0.083 3.103 -1.047 +0.56 -0.41", "Cu14 0.084 -3.105 1.046 +0.56 -0.41", "Cu15 0.070 1.055 -3.101 +0.56 -0.39", "Cu16 0.068 -1.058 3.099 +0.56 -0.38"]}, "primitive_cell_Å": ["4.2470 0.0000 0.0000", "0.0000 4.2470 0.0000", "0.0000 0.0000 4.2470"], "supercell_matrix": [[-2, 1, 2], [2, -2, 1], [2, 1, 2]], "nearest_image_Å": 12.7}, "run_times": ["r²SCAN relaxation in VASP, with core levels and a triplet's single point (120 atoms): 942 s on 16 vCPUs (AMD EPYC).", "r²SCAN relaxation of the perfect cell in VASP, with core levels (120 atoms): 454 s on 16 vCPUs (AMD EPYC).", "r²SCAN single point in VASP, and its Bader charges in critic2, 2 runs (120 atoms): 342 to 458 s each on 16 vCPUs (AMD EPYC, Intel Xeon).", "r²SCAN single points without a core hole and with each, in VASP, from a semilocal warm-up, 3 runs (120 atoms): 741 to 854 s each on 16 vCPUs (AMD EPYC).", "HSE06 single point without a core hole, in VASP, from a semilocal warm-up, 2 runs (120 atoms): 2,066 to 2,355 s each on 16 vCPUs (AMD EPYC).", "HSE06 single point with a core hole, in VASP, from a semilocal warm-up, 4 runs (120 atoms): 1,105 to 2,310 s each on 16 vCPUs (AMD EPYC, Intel Xeon).", "PBEsol single points without a core hole and with each, in VASP, from a semilocal warm-up, 3 runs (120 atoms): 308 to 516 s each on 16 vCPUs (AMD EPYC).", "PBEsol single point without a core hole, in VASP, from a semilocal warm-up (120 atoms): 175 s on 16 vCPUs (AMD EPYC)."]}